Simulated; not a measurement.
{"formula": "InAlAs2", "space_group": "R3m", "property": "surface energy and band edges", "of": {"face": "(1 1 -2 0)", "termination": "InAlAs2, with InAlAs2 at 2.07 Å beneath it as cut"}, "method": {"name": "r²SCAN+rVV10 on a slab, with HSE06 for the band edges that are marked so", "program": "dft", "known_error": "In our tests on ten faces, ionisation energies were on average 0.4 eV off in HSE06 and 0.8 in r²SCAN, and up to 1.1 and 1.7 too low (MgO), and seven faces' affinities 0.3 and 0.4 eV off on average, and up to 0.9 and 1.2; the surface energy is untested."}, "notes": ["The cut breaks 4.1 Al–As (2.51 Å) and 4.1 In–As (2.59 Å) bonds per nm², for the two new faces together.", "The slab is bare and stoichiometric. A learned potential (PET-OMat) chose its cut and starting positions, from which r²SCAN+rVV10 relaxed it, with its middle held. A reconstruction may have been missed."], "caution": "The crystal's structure or ground state is in some doubt; see the notes after the results.", "structure": {"cell": {"a": 4.149, "c": 20.368}, "sites": [["In", "3a", 0, 0, 0], ["Al", "3a", 0, 0, 0.4989], ["As", "3a", 0, 0, 0.1293], ["As", "3a", 0, 0, 0.6186]], "relaxed_in": "r²SCAN+rVV10", "starting_structure": "a guess, made by putting other elements into another crystal's structure, and relaxing or resizing it with learned potentials", "slab": {"atoms": 40, "thickness_A": 20.7, "surface_cell": {"a": 7.19, "b": 7.2, "gamma": 70.6}}}, "values": {"surface_energy_J_per_m2": 0.77, "ionisation_energy_eV": 5.13, "electron_affinity_eV": 4.03, "ionisation_energy_hse06_eV": 5.27, "electron_affinity_hse06_eV": 3.88, "gap_at_face_eV": 1.1, "tensile_surface_stress_averaged_over_directions_N_per_m": 0.7, "outer_atoms_move_out_from_slab_middle_A": {"As": {"least": 0.04, "greatest": 0.43}, "Al": -0.57, "In": -0.35}}, "ground_state": {"method": "r²SCAN+rVV10", "program": "dft", "energy_above_hull_meV_per_atom": 25, "magnetic_order": "none"}, "notes_on_the_results": {"notes": ["The remaining notes are on the crystal's structure and ground state.", "The crystal lies 25 meV per atom above another structure of this formula, one from Alexandria in space group I-42d.", "At its size, the gap in r²SCAN+rVV10 is typically 20 to 40% too narrow, by our tests, and can be under half the real one."]}, "run_times": {"this_property": ["The learned potential PET-OMat, first guess at the structure, which DFT may not use (4 atoms): 11 s on 4 vCPUs (Intel Xeon).", "The learned potential PET-OMat, screening and relaxations of candidate slabs, 5 runs (at most 128 atoms): from 31 s (1 face) to 2.7 min (12 faces) on 16 vCPUs (AMD EPYC), summing to 5.5 min.", "r²SCAN+rVV10 relaxation in a fixed cell, 4 runs (cell with vacuum): from 29 s (28 atoms, 9 k-points, 4 steps) to 73 s (40 atoms, 12 k-points, 6 steps) on 16 vCPUs (AMD EPYC), summing to 3.0 min.", "r²SCAN+rVV10 single point, 19 runs: from 18 s (24 atoms, 15 k-points, cell with vacuum) to 3.5 min (56 atoms, 56 k-points, cell with vacuum) on 16 vCPUs, summing to 20 min.", "r²SCAN+rVV10 single point, 9 runs: from 8 s (4 atoms, 108 k-points) to 86 s (4 atoms, 2,240 k-points) on 4 vCPUs (AMD EPYC), summing to 3.5 min.", "r²SCAN+rVV10 single point with band energies, 2 runs (40 atoms, cell with vacuum): 51 s (9 k-points, bands at 20 k-points) and 79 s (21 k-points, bands at 21 k-points) on 16 vCPUs (AMD EPYC).", "r²SCAN+rVV10 single point with band energies, 2 runs (4 atoms, bands at 1 k-point): 6 s (64 k-points) and 7 s (196 k-points) on 4 vCPUs (AMD EPYC).", "HSE06 single point with band energies (4 atoms, 196 k-points, bands at 1 k-point): 18 s on 16 vCPUs (AMD EPYC).", "HSE06 single point, 2 runs (28 atoms, cell with vacuum): 4.6 min (4 k-points) and 9.3 min (8 k-points) on 16 vCPUs (AMD EPYC).", "Together these used 12 vCPU-hours.", "These runs were for 7 cuts of its faces together."]}}